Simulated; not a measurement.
{"formula": "Cs4RbNaBi2", "space_group": "P-6m2", "property": "relaxed structure and formation energy", "method": {"name": "r²SCAN+rVV10", "program": "dft"}, "notes": ["A learned potential took the relaxation's first steps, and DFT finished it. No distortion of lower symmetry was looked for, except any that an order of spins or orbitals brings, so the crystal may be unstable against one.", "The hull is built from a list of measured and predicted phases of these elements, in the same method. Most of those were relaxed by a learned potential and then loosely by DFT, which in a few left the potential's cell as it was.", "Without spin–orbit coupling, which lowers free atoms of Tl, Pb, Bi and Po, the cohesive energy is too high.", "A label such as Cs1 counts that element's sites, in the structure's order.", "The formation energy is relative to bcc Cs, bcc Rb, bcc Na and rhombohedral Bi.", "Our list of phases has no other structure of this formula, so none was compared.", "Without spin–orbit coupling, the gap in r²SCAN+rVV10 of a compound of Pb, Bi or Po can be far wider than the real one, as it is in PbTe and Bi₂Te₃.", "With spin–orbit coupling a gap in r²SCAN+rVV10 is usually too narrow, so it needn't be nearer the real one than the gap without."], "caution": "Some of these results are doubtful; see the notes after them.", "structure": {"cell": {"a": 6.209, "c": 12.09}, "sites": [["Cs", "2g", 0, 0, 0.3355], ["Cs", "2h", "1/3", "2/3", 0.1655], ["Rb", "1e", "2/3", "1/3", 0], ["Na", "1f", "2/3", "1/3", 0.5], ["Bi", "1a", 0, 0, 0], ["Bi", "1d", "1/3", "2/3", 0.5]], "relaxed_in": "r²SCAN+rVV10", "before_relaxation": {"source": "a calculated one from the Open Quantum Materials Database", "space_group": "P-6m2", "cell": {"a": 6.281, "c": 12.413}, "sites": [["Cs", "2g", 0, 0, 0.3374], ["Cs", "2h", "1/3", "2/3", 0.1658], ["Rb", "1e", "2/3", "1/3", 0], ["Na", "1f", "2/3", "1/3", 0.5], ["Bi", "1a", 0, 0, 0], ["Bi", "1d", "1/3", "2/3", 0.5]]}}, "values": {"formation_energy_eV_per_atom": -0.504, "energy_above_hull_meV_per_atom": 27, "cohesive_energy_eV_per_atom": 1.78, "band_gap_eV": 0.11, "gap_is_direct": false, "least_direct_gap_eV": 0.36, "density_g_per_cm3": 4.35, "volume_Å3_per_atom": 50.46, "magnetic_order": "none", "formation_energy_with_spin_orbit_eV_per_atom": -0.502, "band_gap_with_spin_orbit_eV": 0.0, "states_at_fermi_level_with_spin_orbit_per_eV_per_atom": null, "dimensions_of_bonding": 3, "is_polar": false, "nearest_neighbours_Å": {"Na–Bi": 3.58, "Rb–Bi": 3.58, "Cs–Cs": 3.98}, "neighbours": {"Cs1": "4 Cs (1 at 3.98 and 3 at 4.13 Å), 4 Bi (1 at 4.06 and 3 at 4.10 Å) and 3 Na at 4.10 Å", "Cs2": "4 Cs (1 at 4.00 and 3 at 4.13 Å), 4 Bi (1 at 4.04 and 3 at 4.11 Å) and 3 Rb at 4.11 Å", "Rb": "3 Bi at 3.58 Å and 6 Cs at 4.11 Å", "Na": "3 Bi at 3.58 Å and 6 Cs at 4.10 Å", "Bi1": "3 Rb at 3.58 Å and 8 Cs (2 at 4.06 and 6 at 4.11 Å)", "Bi2": "3 Na at 3.58 Å and 8 Cs (2 at 4.04 and 6 at 4.10 Å)"}, "lowest_mixture_of_other_formulas": [{"formula": "Cs2NaBi", "space_group": "P6_3/mmc", "share_of_atoms": 0.5, "formation_energy_eV_per_atom": -0.53, "structure_is_from": "OQMD"}, {"formula": "Cs3Bi", "space_group": "Fm-3m", "share_of_atoms": 0.25, "formation_energy_eV_per_atom": -0.538, "structure_is_from": "the Materials Project"}, {"formula": "CsRb2Bi", "space_group": "Fm-3m", "share_of_atoms": 0.25, "formation_energy_eV_per_atom": -0.526, "structure_is_from": "the Materials Project"}], "energy_above_that_mixture_meV_per_atom": 27}, "notes_on_the_results": {"notes": ["The values with spin–orbit coupling rest on a further run, with no atom moved. All the others leave it out. Its states at the Fermi level have no value with spin–orbit coupling, since the mesh of k-points doesn't resolve so few.", "With a gap as narrow as this crystal's, r²SCAN+rVV10 can put the wrong valley lowest, as it does in Ge.", "No moments survive from a start with parallel spins.", "The band gap is indirect, from M to Γ. The least direct gap lies at Γ.", "With spin–orbit coupling it has no gap, as the valence and conduction bands overlap by at least 0.04 eV."], "on_the_method": {"known_error": "On compounds with a large volume per atom in our tests, it missed measured formation enthalpies by 0.06 eV per atom and volumes by 1.7% on average. Its competing phases and elements may have used any of our builds. Put on one zero, their energies agreed within 0.13 meV per atom in nine of ten, but about one magnetic run in fifty ended in another state."}}, "run_times": {"relaxation_and_ground_state": ["The learned potential PET-MAD, first guess at the structure, which DFT may not use (8 atoms): 13 s on 4 vCPUs (AMD EPYC).", "r²SCAN+rVV10 single point, 4 runs (8 atoms, 32 k-points): from 12 s (light settings) to 28 s (spin-polarised) on 4 vCPUs (Intel Xeon), summing to 79 s.", "r²SCAN+rVV10 relaxation (8 atoms, 75 k-points, 5 steps): 31 s on 4 vCPUs (Intel Xeon).", "r²SCAN+rVV10 relaxation (8 atoms, 108 k-points, 2 steps): 7 s on 16 vCPUs (Intel Xeon).", "r²SCAN+rVV10 single point with band energies (8 atoms, 75 k-points, bands at 56 k-points): 6 s on 16 vCPUs (AMD EPYC).", "r²SCAN+rVV10 single point with band energies (8 atoms, 75 k-points, bands at 18 k-points): 26 s on 4 vCPUs (Intel Xeon).", "r²SCAN+rVV10+SOC single point with band energies (8 atoms, 32 k-points, bands at 8 k-points): 14 s on 16 vCPUs (Intel Xeon).", "r²SCAN+rVV10+SOC single point with density of states (8 atoms, 75 k-points, 600-point k-mesh for the density of states): 29 s on 16 vCPUs (Intel Xeon).", "Together these used 25 vCPU-minutes."]}}